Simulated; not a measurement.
{"formula": "AuCrO4", "space_group": "P2_1/m", "property": "relaxed structure and formation energy", "method": {"name": "r²SCAN+U (U = 1 eV on Cr)", "program": "dft", "known_error": "On oxides and halides with a U in our tests, it missed measured formation enthalpies by 0.03 eV per atom and volumes by 1% on average. Its competing phases and elements may have used any of our builds. Put on one zero, their energies agreed within 0.13 meV per atom in nine of ten, but about one magnetic run in fifty ended in another state."}, "notes": ["A learned potential took the relaxation's first steps, and DFT finished it. No distortion of lower symmetry was looked for, except any that an order of spins or orbitals brings, so the crystal may be unstable against one.", "The values with spin–orbit coupling rest on a further run, with no atom moved and the spins started along c. All the others leave it out.", "The hull is built from a list of measured and predicted phases of these elements, in the same method. Most of those were relaxed by a learned potential and then loosely by DFT, which in a few left the potential's cell as it was.", "The energies of the metals with a U, and of O₂, F₂ and Cl₂, each have a shift that is fitted to measured formation enthalpies.", "A label such as O1 counts that element's sites, in the structure's order.", "The formation energy is relative to fcc Au, Cr's fitted energy and O₂'s fitted energy.", "Its gap is called direct or indirect in the zone of the magnetic cell, which is twice as large as the crystal's primitive cell and folds its bands.", "r²SCAN+U can choose the wrong magnetic order, or give one to a crystal that really has none."], "caution": "Some of these results are doubtful; see the notes after them.", "structure": {"cell": {"a": 4.864, "b": 7.319, "c": 5.204, "beta": 109.3}, "sites": [["Au", "2a", 0, 0, 0], ["Cr", "2e", 0.4028, 0.25, 0.6985], ["O", "2e", 0.364, 0.25, 0.3827], ["O", "2e", 0.7768, 0.25, 0.8964], ["O", "4f", 0.2561, 0.0619, 0.7706]], "relaxed_in": "r²SCAN+U (U = 1 eV on Cr)", "before_relaxation": {"source": "a calculated one from the Alexandria database", "space_group": "Cmcm", "cell": {"a": 5.761, "b": 8.595, "c": 7.447}, "sites": [["Au", "4a", 0, 0, 0], ["Cr", "4c", 0, 0.3384, 0.25], ["O", "8f", 0, 0.2305, 0.062], ["O", "8g", 0.2405, 0.4506, 0.25]]}}, "values": {"formation_energy_eV_per_atom": -1.054, "energy_above_hull_meV_per_atom": 86, "band_gap_eV": 0.19, "gap_is_direct": false, "least_direct_gap_eV": 0.21, "density_g_per_cm3": 5.94, "volume_Å3_per_atom": 14.57, "magnetic_order": "antiferromagnetic", "kind_of_order_is_decided_in_this_method": true, "net_moment_μB_per_formula_unit": 0.0, "formation_energy_with_spin_orbit_eV_per_atom": -1.06, "band_gap_with_spin_orbit_eV": 0.18, "dimensions_of_bonding": 2, "is_polar": false, "nearest_neighbours_Å": {"Cr–O": 1.59, "Au–O": 2.04}, "neighbours": {"Au": "6 O (2 at 2.04, 2 at 2.10 and 2 at 2.85 Å) [AuO₄ square]", "Cr": "4 O (1 at 1.59, 2 at 1.65 and 1 at 1.77 Å) [CrO₄ tetrahedron, uneven bonds]", "O1": "1 Cr at 1.59 Å and 2 Au at 2.85 Å", "O2": "1 Cr at 1.77 Å and 2 Au at 2.10 Å", "O3": "1 Cr at 1.65 Å and 1 Au at 2.04 Å (Cr–O–Au 135°)"}, "shortest_distances_of_other_pairs_Å": {"Au–Cr": 3.35, "Au–Au": 3.66}, "lowest_mixture_of_other_formulas": [{"formula": "Cr5O12", "space_group": "Pbcn", "share_of_atoms": 0.567, "formation_energy_eV_per_atom": -1.84, "structure_is_from": "the Materials Project"}, {"formula": "Au2O3", "space_group": "Fdd2", "share_of_atoms": 0.417, "formation_energy_eV_per_atom": -0.233, "structure_is_from": "the Materials Project"}, {"formula": "O2", "share_of_atoms": 0.017}], "energy_above_that_mixture_meV_per_atom": 86}, "notes_on_the_results": {"notes": ["The crystal's relaxation began in space group Cmcm with 12 atoms in the primitive cell, and didn't keep that symmetry.", "Through its 6 O, Au shares edges with 2 Au, and corners with 6 Cr. Through its 4 O, Cr shares corners with 6 Au.", "The strongest bonds, judged by their lengths, form layers, and the shortest contact between those is Au–O at 2.85 Å.", "Another structure of this formula, one built by analogy in space group P2_1/c, lies 25 meV per atom above the crystal.", "Occupations of the d shells' natural orbitals, out of 1 for each spin, with U = 1 eV on Cr: Cr, 0.46, 0.44 × 2, 0.43, 0.40 in both spins.", "Spin–orbit coupling changes the gap by at most a third, and on average narrows the direct gaps by under a third of the least one, so the bands are taken not to be inverted by it.", "Where a spin is spread over several atoms, as here, the gap in r²SCAN+U was mostly from a tenth to nearly all of HSE06's in our tests."]}, "run_times": {"relaxation_and_ground_state": ["The learned potential PET-OMat, first guess at the structure, which DFT may not use (12 atoms): 10 s on 4 vCPUs (Intel Xeon).", "r²SCAN+U single point, 8 runs (12 atoms): from 11 s (192 k-points, light settings) to 21 s (144 k-points, spin-polarised, light settings) on 4 vCPUs, summing to 2.1 min.", "r²SCAN+U single point, 17 runs: from 8 s (24 atoms, 96 k-points, light settings) to 56 s (24 atoms, 300 k-points, spin-polarised) on 16 vCPUs (AMD EPYC), summing to 4.9 min.", "r²SCAN+U relaxation, 5 runs: from 21 s (12 atoms, 240 k-points, spin-polarised, 8 steps) to 5.2 min (24 atoms, 300 k-points, spin-polarised, 16 steps) on 16 vCPUs (AMD EPYC), summing to 7.1 min.", "r²SCAN+U single point with band energies, 4 runs (24 atoms, spin-polarised): from 14 s (36 k-points, bands at 15 k-points) to 72 s (300 k-points, bands at 108 k-points) on 16 vCPUs (AMD EPYC), summing to 3.1 min.", "r²SCAN+U+SOC single point with band energies, 2 runs (24 atoms, 36 k-points): 3.7 min (bands at 15 k-points) and 25 min (with a search for the band edges over many further k-points) on 16 vCPUs.", "Together these used 12 vCPU-hours."]}}